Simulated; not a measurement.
{"formula": "SrCaAuP", "space_group": "F-43m", "property": "spin–orbit splittings at the band edges", "method": {"name": "r²SCAN with spin–orbit coupling", "program": "dft", "known_error": "In our tests on 11 semiconductors with no atom heavier than tellurium, r²SCAN's split-off energies were typically 5% under the measured ones (in Carrier and Wei, arXiv:cond-mat/0403409), while its gaps are usually too narrow, and its spin splittings have had only one test against measurement (Sakano et al., arXiv:1205.3005)."}, "notes": ["The bands, and so the gap, were made self-consistent with spin–orbit coupling, with no atom moved.", "Coordinates of k are in the reciprocal axes of the conventional cell."], "values": {"r²SCAN_gap_without_the_coupling_eV": 0.72, "r²SCAN_gap_with_the_coupling_eV": 0.63, "valence_top_at": "L", "conduction_bottom_at": "near k = (0.51, 0.49, 0.49)", "valence_spin_splitting_meV": 0, "valence_spin_splitting_coefficient_α_eV_Å": 0.14, "conduction_spin_splitting_meV": 22, "conduction_spin_splitting_coefficient_α_eV_Å": 0.78}, "structure": {"cell": {"a": 7.328}, "sites": [["Sr", "4a", 0, 0, 0], ["Ca", "4b", 0.5, 0.5, 0.5], ["Au", "4c", 0.25, 0.25, 0.25], ["P", "4d", 0.75, 0.75, 0.75]], "relaxed_in": "r²SCAN", "starting_structure": "a calculated one from the Alexandria database"}, "ground_state": {"method": "r²SCAN", "program": "dft", "energy_above_hull_meV_per_atom": 124, "magnetic_order": "none"}, "notes_on_the_results": {"notes": ["Without the coupling, neither edge is a threefold level that lies clear of the other bands, so no split-off energy is given.", "Spins at the valence edge: the band's two branches lie within 1 meV of each other. Near L they part by 2αk, with a linear coefficient α of 0.14 eV Å across [1 1 1] and next to nothing along it. The spins circle round the point at right angles to k, in Rashba's pattern. Their component along any one axis makes up at most 50% of their squared length, with each direction of k weighted by its splitting squared. The points that are equivalent to it, or nearly, have other axes, and over them all the share is 33%. Rashba's pattern makes up 100% of the spins' squared length, with the same weights.", "Spins at the conduction edge: the band's two branches lie 22 meV apart. The edge lies 0.015 Å⁻¹ from L, where time reversal makes them meet, and 5.7 meV lower than the band there. Near L they part by 2αk, with a linear coefficient α of 0.78 eV Å across [1 1 1] and next to nothing along it. The spins circle round the point at right angles to k, in Rashba's pattern. Their component along any one axis makes up at most 50% of their squared length, with each direction of k weighted by its splitting squared. The points that are equivalent to it, or nearly, have other axes, and over them all the share is 33%. Rashba's pattern makes up 100% of the spins' squared length, with the same weights.", "The remaining notes are on the crystal's structure and ground state.", "At its size, the gap in r²SCAN is typically 20 to 40% too narrow, by our tests, and can be under half the real one."]}, "run_times": {"this_property": ["r²SCAN+SOC single point with band energies (4 atoms, 6×6×6 k-mesh, with a search for the band edges over many further k-points): 8 s on 16 vCPUs (AMD EPYC)."]}}